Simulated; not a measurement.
{"formula": "Ti5Si3", "space_group": "P6_3/mcm", "property": "surface energy and work function", "of": {"face": "(0 0 0 1)", "termination": "half a plane of Ti, with Ti3Si3 at 1.28 Å beneath it as cut"}, "method": {"name": "r²SCAN on a slab", "program": "dft", "known_error": "In our r²SCAN tests, work functions were 0.2 eV too low on average and up to 0.7 (37 faces of 16 crystals), and five elements' mean surface energies within 21% of measurement; compounds' are untested."}, "notes": ["The surface stress is rough: in our test on one face of a metal, it went from 0.8 to 1.9 N/m with the mesh and the thickness.", "The cut leaves half of one plane on each side, and a face that ends in a whole plane can have very different values.", "The cut breaks 29.2 Ti–Ti (2.55 to 3.16 Å) and 25.0 Ti–Si (2.63 to 2.76 Å) bonds per nm², for the two new faces together.", "The slab is bare and stoichiometric. A learned potential (PET-OMat) chose its cut and starting positions, from which r²SCAN relaxed it. A reconstruction may have been missed, and no other thickness was tried."], "structure": {"cell": {"a": 7.446, "c": 5.109}, "sites": [["Ti", "4d", "1/3", "2/3", 0], ["Ti", "6g", 0.2505, 0, 0.25], ["Si", "6g", 0.608, 0, 0.25]], "relaxed_in": "r²SCAN", "starting_structure": "a measured one from the Crystallography Open Database", "slab": {"atoms": 32, "thickness_A": 10.2, "surface_cell": {"a": 7.45, "b": 7.45, "gamma": 120.0}}}, "values": {"surface_energy_J_per_m2": 2.2, "work_function_eV": 3.18, "tensile_surface_stress_averaged_over_directions_N_per_m": 1.4, "outer_atoms_move_out_from_slab_middle_A": {"Ti": -0.07}}, "measured": ["Measured on Ti5Si3 (P63/mcm): work function 3.71 eV."], "ground_state": {"method": "r²SCAN", "program": "dft", "energy_above_hull_meV_per_atom": 0, "magnetic_order": "none"}, "notes_on_the_results": {"notes": ["Another cut of this face gives 2.15 J/m², as the mean of its two sides."]}, "run_times": {"this_property": ["The learned potential PET-OMat, first guess at the structure, which DFT may not use (16 atoms): 11 s on 4 vCPUs (AMD EPYC).", "The learned potential PET-OMat, screening and relaxations of candidate slabs, 3 runs (at most 112 atoms): from 34 s (1 face) to 92 s (11 faces) on 16 vCPUs (AMD EPYC), summing to 2.7 min.", "r²SCAN relaxation in a fixed cell, 5 runs (cell with vacuum): from 66 s (32 atoms, 25 k-points, 4 steps) to 10 min (48 atoms, 20 k-points, 5 steps) on 16 vCPUs, summing to 21 min.", "r²SCAN single point, 8 runs: from 12 s (16 atoms, 832 k-points) to 99 s (48 atoms, 48 k-points, cell with vacuum) on 16 vCPUs, summing to 7.3 min.", "Together these used 8.3 vCPU-hours.", "These runs were for 5 cuts of its faces together."]}}